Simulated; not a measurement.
{"formula": "CaRu2Zn3", "space_group": "P6/mmm", "property": "orbital make-up of the electronic states", "method": {"name": "r²SCAN, with Löwdin's projections of the states", "program": "our DFT code", "known_error": "In our tests on 61 crystals, our DFT code and VASP agreed within 0.05 eV on a centre and 1 point on a share nine times in ten, but another choice of orbitals often changes a share by 10 to 60% of itself, and typically moves a centre by 0.1 eV, or by 0.3 for an early metal's d and 0.7 for a metal's p."}, "notes": ["Our DFT code projects the states on free atoms' orbitals, made orthogonal by Löwdin's method, and our own script averages over energy, so counts and shares are approximate.", "A shell's centre is the mean energy of the middle 80% of its filled states, over all its element's atoms, and its marks are the means around their 10% and 90% points. Its count includes its share of the bonds, so a formally empty shell has one too.", "In our tests against measurement (in arXiv:1505.05245 and arXiv:2007.11150), r²SCAN put the d states of Zn and Cd 1.6 to 3.2 eV too high.", "Energies are from the Fermi level, and states are counted down to −12 eV, or −17 for Zn 3d. A shell may have gaps between its marks, so its centre is a mean and needn't be a level. Weight in a distant band can pull a mark far out, and the centre too.", "Densities of states are of both spins, and are converged to about 5%, except beside narrow peaks and in dips. Those at the Fermi level are averaged over about 0.1 eV, so beside a steep edge they take in its tail.", "The rest of the states lies in shells that aren't named, such as most elements' outer s, or in no orbital, as between the atoms. Most metals' empty p shells aren't projected on, so their neighbours' counts and shares take in part of that weight.", "The empty d shell of Ca is projected on for the shares, and not for the counts.", "The d shell of Ca is wide enough to take in part of the neighbours' states, so its weight at the Fermi level can be too high."], "structure": {"cell": {"a": 5.246, "c": 4.165}, "sites": [["Ca", "1a", 0, 0, 0], ["Ru", "2c", "1/3", "2/3", 0], ["Zn", "3g", 0.5, 0, 0.5]], "relaxed_in": "r²SCAN", "starting_structure": "a calculated one from the Alexandria database"}, "values": {"filled_shells": {"Ru 4d": {"electrons_per_atom": 8.0, "centre_eV": -1.81, "lower_mark_eV": -4.0, "upper_mark_eV": -0.4}, "Zn 3d": {"electrons_per_atom": 10.0, "centre_eV": -7.14, "lower_mark_eV": -7.6, "upper_mark_eV": -6.7}}, "states_at_the_fermi_level_per_eV_per_atom": 0.35, "mean_states_per_eV_per_atom_in_ranges_from_the_fermi_level": {"−1.5 to 0 eV": 0.86, "−0.3 to 0 eV": 0.73, "0 to 0.3 eV": 0.29, "0 to 1.5 eV": 0.52}, "shares_at_the_fermi_level_percent": {"Ru 4d": 64, "Ca 3d": 7, "Zn 3d": 2, "the rest": 26}, "states_at_the_fermi_level_per_eV_per_atom_of_its_element": {"Ca 3d": 0.16, "Ru 4d": 0.69, "Zn 3d": 0.018}}, "ground_state": {"method": "r²SCAN", "program": "our DFT code", "energy_above_hull_meV_per_atom": 69, "magnetic_order": "none"}, "notes_on_the_results": {"notes": ["Within 1.5 eV of the Fermi level the density of states, per eV and atom and averaged over about 0.1 eV, is highest (1.11) at +0.40 eV. It stays above half of that from +0.28 to +0.62 eV. Within 1.5 eV of the Fermi level it is lowest (0.26) at +0.15 eV."]}, "run_times": {"this_property": ["Our DFT code, r²SCAN single point with density of states, 2 runs (6 atoms, 576 k-points, 3,600-point k-mesh for the density of states): 26 to 28 s each on 4 vCPUs (AMD EPYC).", "Of these, the runs added for the analysis of the shells (methods run: r²SCAN) used 1.7 vCPU-minutes.", "Of these, the runs added for the analysis of the Fermi level (methods run: r²SCAN) used 1.9 vCPU-minutes.", "A calculation may also rest on runs that weren't added for it."]}}